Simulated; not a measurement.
{"formula": "MgTi2S4", "space_group": "C2/m", "property": "magnetic ground state among collinear orders", "method": {"name": "r²SCAN", "program": "dft", "known_error": "On metals with no moment on V to Ni or in an f shell in our tests, it told rightly whether a magnet has a net moment or is an antiferromagnet in 4 of 7, gave moments to 7 of 18 that have no magnetic order, and made weak magnets' moments several times too large. Its competing phases and elements may have used any of our builds. Put on one zero, their energies agreed within 0.13 meV per atom in nine of ten, but about one magnetic run in fifty ended in another state."}, "notes": ["The moments are spins alone, and a site's is that within a sphere whose radius is about 0.4 of its atom's shortest bond.", "The polarisation is averaged over about 0.1 eV.", "Without a U, r²SCAN can turn an insulating sulfide or selenide with moments into a metal, as r²SCAN did GaV₄S₈ in our tests, though most such metals had no gap in HSE06 either.", "r²SCAN can give a metal moments that are too large, or that the real one lacks, and can choose the wrong order."], "caution": "Some of these results are doubtful; see the notes after them.", "structure": {"cell": {"a": 13.308, "b": 3.504, "c": 6.077, "beta": 114.9}, "sites": [["Mg", "2a", 0, 0, 0], ["Ti", "4i", 0.2592, 0, 0.2899], ["S", "4i", 0.1225, 0, 0.4588], ["S", "4i", 0.3597, 0, 0.0136]], "relaxed_in": "r²SCAN", "starting_structure": "a calculated one from the Alexandria database"}, "values": {"magnetic_order": "ferromagnetic", "kind_of_order_is_decided_in_this_method": false, "net_moment_μB_per_formula_unit": 2.0, "magnetisation_T": 0.18, "site_moments_μB": {"Ti": 0.74}, "spin_polarisation_at_fermi_level_percent": 87, "list_of_orders": [{"order": "parallel spins", "energy_meV_per_magnetic_atom": 0}, {"order": "spins opposed in none of the Ti–Ti pairs at 3.19 Å, all at 3.85 Å and all at 5.82 Å", "energy_meV_per_magnetic_atom": 1.9}, {"order": "spins opposed in none of the Ti–Ti pairs at 3.19 Å, all at 3.85 Å and none at 5.82 Å", "energy_meV_per_magnetic_atom": 3.1}, {"order": "spins opposed in none of the Ti–Ti pairs at 3.19 Å, none at 3.85 Å and all at 5.82 Å", "energy_meV_per_magnetic_atom": 3.9}, {"order": "spins opposed in all of the Ti–Ti pairs at 3.19 Å, all at 3.85 Å and none at 5.82 Å (0.3 μB on Ti)", "energy_meV_per_magnetic_atom": 88}]}, "ground_state": {"method": "r²SCAN", "program": "dft", "energy_above_hull_meV_per_atom": 35}, "notes_on_the_results": {"notes": ["By their coarse meshes of k-points, the list's energies can be several meV off.", "Learned potentials relaxed some other structures of this formula and put them higher, and DFT didn't calculate them, so one may still be lower.", "The magnetic order is undecided, since the lowest states are too close to rank with confidence. One of them has opposed spins and no net moment, and the values are for another.", "No state is clearly lower than this one, of those found from 14 collinear starts. The list's distances and energies, per Ti, are from rougher runs with fewer k-points, on the structure relaxed from parallel spins. With the two compared states relaxed and with the full k-points, the best other state lies 0.2 meV per Ti lower. That is so slight that parallel spins are shown by convention. The list leaves out further states, from +17.7 up.", "The minority spin has a gap of 1.37 eV, with the Fermi level within 0.05 eV of its upper edge."]}}